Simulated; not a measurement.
{"subject": "Diffusion of one Pt adatom at a close-packed step of Pd(100)", "series": ["Adatoms at a close-packed step of Pd(100), in which the adatom changes", "Pt adatoms at a close-packed step of metals' fcc (100) faces, in which the substrate's metal changes"], "substrate": "The cell has Pd₈₀ and one adatom, in 10.96 × 12.56 Å at 84°, and is 23.5 Å high. It was cut from the fcc crystal (a = 3.875 Å in PBEsol), with close-packed rows along x, and its lowest 40 atoms are held. The slab is the vicinal (9 1 1) face, whose straight steps have no kinks and lie only four or five rows apart. The clean slab was relaxed in each semilocal method, also from one random shake, which found nothing lower by over 0.02 eV. No other reconstruction was tried, whatever the real face does.", "method": {"PBEsol": "Plane-wave PAW in the DFT code, with a cutoff of 420 eV (the middle of a smooth one), 3 × 3 k-points centred on Γ, Gaussian smearing of 0.15 eV extrapolated to zero, and a dipole correction. Sites and saddles were run without spin, unless a test of each found a lower magnetic state. Each site and saddle is converged to 0.03 eV/Å on DFT's own forces, and each saddle's DFT curvature along its path is negative or nearly zero, unless a doubt says otherwise. Forces had an SCF tolerance of 1e-6 eV an atom, which is looser than the default. Each energy had the default, and the program's search for lower electronic states. In a magnetic slab that search keeps the order of the slab's moments.", "r²SCAN+rVV10": "Converged in the same way at its own lattice constant (+0.4%), with a cutoff of 570 eV. Its points began at PBEsol's, and it had no search of its own for other sites or paths.", "RPBE": "Converged in the same way at its own lattice constant (+2.7%), with a cutoff of 420 eV. Its points began at PBEsol's, and it had no search of its own for other sites or paths.", "search": "The learned potential PET-MAD-S v1.6.0, corrected to this case's 26 PBEsol points, proposed the structures. From 20 unlike places it found 4 sites and traced 6 paths between sites, and 1 exchange with one surface atom, of which DFT followed the lowest if it came within about 0.6 eV of the hops. Every energy here is DFT's, but which sites a saddle joins, and the stability of each point in other directions, rest on that corrected potential.", "left_out": "The energies have no zero-point or thermal part, and no spin–orbit coupling. The cell is neutral, and the surface has no defects but those named."}, "known_errors": ["Against 5 measured barriers along steps, r²SCAN+rVV10's median error is 35% (0.27 eV), and against 10 measured Ehrlich–Schwoebel barriers it is 0.15 eV (120% of their mean size), with 0.68 eV the worst. PBEsol's are 39% and 136%, and RPBE's 30% and 98%. Always guessing the median measured value would err by 18% and 0.05 eV (44%), so both miss our marks. It was noticed afterwards that one measured descent probably counts from a trap at the step's brink. Counted so, r²SCAN+rVV10's median error falls to 0.10 eV (85%), which still misses. Real steps have kinks, at which descent can be easier. On flat faces, mostly of metals, r²SCAN+rVV10's barriers have a median error of 26% against 87 measurements, which misses our mark of 20%.", "Against 26 measured adsorption energies of metal atoms, nearly all on metals, r²SCAN+rVV10's median error is 26% (0.53 eV; always guessing the measured median gives 15%), and it binds too strongly in 21. That misses our mark of 10%.", "A harder search from other starts, begun on another potential, was made for 7 random cases of this sort (1 slower one had not ended, and may do worse). It changed none of 27 barriers by over 0.03 eV, and 1 more had a value in only one of the searches. Rearranged structures are only met by chance, and it met one over 0.1 eV below the usual search's lowest in none of those cases.", "In 4 random cases at steps, one more layer with a finer k-mesh and more vacuum changed barriers by a mean of 0.02 eV (4% of their mean size) and at most 0.05 eV, and adsorption energies by a mean of 0.01 eV (1% or less of their mean size) and at most 0.01 eV. It changed one case's Ehrlich–Schwoebel barriers by more, from +0.09 to -0.06 eV by a hop, and from -0.07 to -0.16 by exchange. Wider terraces weren't tried. "], "meanings": "An adsorption energy is from the clean slab and the free atom, and is negative where the atom binds. The terrace's hop runs along the step, between the first and second rows behind the edge's own. A barrier for descending counts from the lowest site at the brink, or from the terrace's if the brink has none. An Ehrlich–Schwoebel barrier is the descent's saddle less that of the terrace's hop. In an exchange the adatom takes the place of an atom of the edge, and pushes it out to the step's foot. Exchange on the terrace and along the foot isn't covered, though on some (100) faces it is the terrace's easier move.", "doubts": ["Some of these results are doubtful; see the notes after them."], "energies_eV": {"barrier for hopping on the terrace": {"PBEsol": 1.094, "r²SCAN+rVV10": 1.115, "RPBE": 0.924}, "barrier for hopping along the step's foot": {"PBEsol": 0.665, "r²SCAN+rVV10": 0.644, "RPBE": 0.553}, "barrier for descending by a hop": {"PBEsol": 1.369, "r²SCAN+rVV10": 1.406, "RPBE": 1.093}, "Ehrlich–Schwoebel barrier, by a hop": {"PBEsol": 0.285, "r²SCAN+rVV10": 0.328, "RPBE": 0.169}, "barrier for descending by exchange": {"PBEsol": 0.741, "r²SCAN+rVV10": 0.749, "RPBE": 0.641}, "Ehrlich–Schwoebel barrier, by exchange": {"PBEsol": -0.343, "r²SCAN+rVV10": -0.33, "RPBE": -0.283}, "energy at the step's foot, from the terrace": {"PBEsol": -0.413, "r²SCAN+rVV10": -0.411, "RPBE": -0.278}, "adsorption energy at the step's foot": {"PBEsol": -5.732, "r²SCAN+rVV10": -5.441, "RPBE": -4.256}}, "agreement_between_methods": ["The barrier for hopping along the step's foot spans 0.112 eV among these 3 methods, or 18% of their mean size.", "The adsorption energy at the step's foot spans 1.476 eV among these 3 methods, or 29% of their mean size.", "Of descent by a hop and descent by exchange, descent by exchange is lower in PBEsol, r²SCAN+rVV10 and RPBE.", "They agree on the sign of each energy that more than one of them gives."], "rates_per_second": {"about": "At 25, 100, 250 and 400 °C, for crossing one copy of that saddle from the site that its barrier counts from, by transition-state theory with no tunnelling or recrossing. Every method takes PBEsol's prefactors, which treat the adatom alone, on a held slab, as a quantum harmonic oscillator. The prefactors haven't been checked against measurements, and an error of 0.1 eV in a barrier changes a rate 49-fold at 25 °C and 5.6-fold at 400 °C.", "hopping on the terrace": {"prefactor": "2.3e12, 2.3e12, 2.3e12, 2.3e12 (from vibrations of 2.8, 2.8 and 3.6 THz at the site, and 3.2 and 4.0 THz across the saddle)", "PBEsol": "7.4e-7, 3.8e-3, 6.6e1, 1.5e4", "r²SCAN+rVV10": "3.3e-7, 2.0e-3, 4.1e1, 1.0e4", "RPBE": "5.5e-4, 7.6e-1, 2.9e3, 2.8e5", "fastest_over_slowest": "1.7e3, 3.8e2, 69, 27"}, "hopping along the step's foot": {"prefactor": "3.0e12, 3.0e12, 2.9e12, 2.9e12 (from vibrations of 2.7, 3.1 and 3.6 THz at the site, and 2.6 and 4.0 THz across the saddle)", "PBEsol": "1.7e1, 3.1e3, 1.2e6, 3.1e7", "r²SCAN+rVV10": "3.8e1, 5.9e3, 1.8e6, 4.4e7", "RPBE": "1.3e3, 1.0e5, 1.4e7, 2.1e8", "fastest_over_slowest": "78, 33, 12, 6.9"}, "descending by a hop": {"prefactor": "2.4e12, 2.4e12, 2.4e12, 2.4e12 (from vibrations of 2.8, 2.8 and 3.7 THz at the site, and 3.0 and 4.1 THz across the saddle)", "PBEsol": "1.7e-11, 7.7e-7, 1.5e-1, 1.3e2", "r²SCAN+rVV10": "4.1e-12, 2.5e-7, 6.8e-2, 7.1e1", "RPBE": "8.0e-7, 4.1e-3, 7.1e1, 1.6e4", "fastest_over_slowest": "2.0e5, 1.7e4, 1.0e3, 2.2e2"}, "descending by exchange": {"prefactor": "2.3e12, 2.3e12, 2.3e12, 2.3e12 (assumed to be that for hopping on the terrace, so these rates may be tenfold off or more)", "PBEsol": "6.8e-1, 2.2e2, 1.7e5, 6.5e6", "r²SCAN+rVV10": "5.0e-1, 1.8e2, 1.4e5, 5.6e6", "RPBE": "3.3e1, 5.0e3, 1.5e6, 3.6e7", "fastest_over_slowest": "67, 29, 11, 6.4"}}, "sites_and_saddles_in_PBEsol": {"terrace site": {"nearest_neighbours_A": "2 Pd at 2.56, 2 Pd at 2.57", "distance_beyond_the_edge's_row_A": -4.04, "height_over_the_edge's_row_A": 1.67, "most_displaced_atom_of_the_slab": "Pd, by 0.09 Å", "adatom's_Bader_charge_e": -0.17, "adatom's_Hirshfeld_moment_muB": 0.0, "change_in_the_work_function_eV": -0.04, "atoms_around_the_adatom_A": "Pt 0.00 0.00 0.00; Pd 1.44 -1.16 -1.77; Pd -1.44 -1.16 -1.77; Pd 1.42 1.64 -1.36; Pd -1.43 1.64 -1.36; Pd 0.00 0.53 -3.44"}, "saddle on the terrace": {"energy_over_the_terrace_site_eV": 1.094, "nearest_neighbours_A": "1 Pd at 2.43, 1 Pd at 2.44", "distance_beyond_the_edge's_row_A": -4.03, "height_over_the_edge's_row_A": 1.88, "most_displaced_atom_of_the_slab": "Pd, by 0.22 Å", "adatom's_Bader_charge_e": -0.18, "adatom's_Hirshfeld_moment_muB": 0.0, "change_in_the_work_function_eV": -0.06, "adatom's_rough_share_of_the_motion_along_the_path": 0.91, "atoms_around_the_adatom_A": "Pt 0.00 0.00 0.00; Pd 0.00 -1.27 -2.07; Pd 0.00 1.83 -1.61; Pd -2.72 -1.08 -1.94; Pd 2.72 1.60 -1.55; Pd 2.72 -1.10 -1.94; Pd -2.72 1.61 -1.55; Pd -1.36 0.55 -3.64; Pd 1.36 0.54 -3.64"}, "site at the brink": {"energy_over_the_terrace_site_eV": 0.01, "nearest_neighbours_A": "2 Pd at 2.56, 2 Pd at 2.57", "distance_beyond_the_edge's_row_A": -1.32, "height_over_the_edge's_row_A": 1.64, "most_displaced_atom_of_the_slab": "Pd, by 0.10 Å", "adatom's_Bader_charge_e": -0.18, "adatom's_Hirshfeld_moment_muB": 0.0, "change_in_the_work_function_eV": -0.02, "atoms_around_the_adatom_A": "Pt 0.00 0.00 0.00; Pd -1.44 -1.16 -1.78; Pd 1.44 -1.17 -1.77; Pd 1.41 1.62 -1.40; Pd -1.41 1.62 -1.40; Pd 0.00 0.56 -3.44"}, "saddle of the descent by a hop": {"energy_over_the_terrace_site_eV": 1.379, "nearest_neighbours_A": "2 Pd at 2.44", "distance_beyond_the_edge's_row_A": 0.71, "height_over_the_edge's_row_A": 1.78, "most_displaced_atom_of_the_slab": "Pd, by 0.14 Å", "adatom's_Bader_charge_e": -0.18, "adatom's_Hirshfeld_moment_muB": 0.0, "change_in_the_work_function_eV": 0.01, "adatom's_rough_share_of_the_motion_along_the_path": 0.98, "atoms_around_the_adatom_A": "Pt 0.00 0.00 0.00; Pd -1.51 -0.42 -1.86; Pd 1.51 -0.42 -1.86; Pd 0.00 1.33 -3.31; Pd 1.38 -3.08 -2.23; Pd -1.38 -3.09 -2.23; Pd 0.00 -1.41 -3.89"}, "saddle of the descent by exchange": {"energy_over_the_terrace_site_eV": 0.751, "nearest_neighbours_A": "2 Pd at 2.45, 1 Pd at 2.49, 1 Pd at 2.65, 1 Pd at 2.80", "distance_beyond_the_edge's_row_A": -0.97, "height_over_the_edge's_row_A": 1.01, "most_displaced_atom_of_the_slab": "Pd, by 1.09 Å, with its neighbours 1 Pt at 2.45, 1 Pd at 2.52, 1 Pd at 2.64, 1 Pd at 2.65 Å", "adatom's_Bader_charge_e": -0.18, "adatom's_Hirshfeld_moment_muB": 0.0, "change_in_the_work_function_eV": 0.08, "adatom's_rough_share_of_the_motion_along_the_path": 0.46, "atoms_around_the_adatom_A": "Pt 0.00 0.00 0.00; Pd -1.08 -1.85 -1.19; Pd -1.24 2.07 -0.40; Pd 2.02 1.21 -0.81; Pd 1.81 -1.57 -1.13; Pd 0.41 0.11 -2.76; Pd -2.25 0.13 -2.78; Pd 0.44 2.83 -2.31; Pd -3.68 1.18 -0.84"}, "site at the step's foot": {"energy_over_the_terrace_site_eV": -0.413, "nearest_neighbours_A": "2 Pd at 2.56, 2 Pd at 2.62, 1 Pd at 2.65", "distance_beyond_the_edge's_row_A": 2.72, "height_over_the_edge's_row_A": -0.16, "most_displaced_atom_of_the_slab": "Pd, by 0.14 Å", "adatom's_Bader_charge_e": -0.17, "adatom's_Hirshfeld_moment_muB": 0.0, "change_in_the_work_function_eV": 0.02, "atoms_around_the_adatom_A": "Pt 0.00 0.00 0.00; Pd 1.46 -0.99 -1.86; Pd -1.46 -0.99 -1.86; Pd 1.40 1.75 -1.35; Pd -1.40 1.75 -1.35; Pd 0.00 -2.64 -0.22; Pd 0.00 0.65 -3.50; Pd -2.75 -2.72 -0.24; Pd 2.75 -2.72 -0.24"}, "saddle along the step's foot": {"energy_over_the_terrace_site_eV": 0.252, "nearest_neighbours_A": "1 Pd at 2.46, 1 Pd at 2.63, 2 Pd at 2.67", "distance_beyond_the_edge's_row_A": 2.39, "height_over_the_edge's_row_A": 0.22, "most_displaced_atom_of_the_slab": "Pd, by 0.30 Å", "adatom's_Bader_charge_e": -0.18, "adatom's_Hirshfeld_moment_muB": 0.0, "change_in_the_work_function_eV": 0.03, "adatom's_rough_share_of_the_motion_along_the_path": 0.83, "atoms_around_the_adatom_A": "Pt 0.00 0.00 0.00; Pd -0.01 -0.66 -2.37; Pd -0.01 2.08 -1.62; Pd 1.35 -2.24 -0.54; Pd -1.36 -2.24 -0.54; Pd 2.74 -0.52 -2.08; Pd -2.75 -0.53 -2.08; Pd 2.73 2.13 -1.70; Pd -2.74 2.13 -1.71"}}, "clean_surface": {"work_function_eV": {"PBEsol": 5.15, "r²SCAN+rVV10": 5.07, "RPBE": 4.82}, "largest_Hirshfeld_moment_of_an_atom_muB": {"PBEsol": 0.0, "r²SCAN+rVV10": 0.48, "RPBE": 0.33}}, "free_atom": {"moment_muB": {"PBEsol": 2.0, "r²SCAN+rVV10": 2.0, "RPBE": 2.0}, "has_fractional_occupations_in": ["PBEsol"]}, "notes_on_the_results": {"doubts": ["The clean slab is magnetic in r²SCAN+rVV10 (up to 0.48 μB on an atom) and RPBE (up to 0.33 μB on an atom), but not in PBEsol. That magnetism may be an error of the functional, which its values then carry."]}, "run_times": ["r²SCAN+rVV10 relaxation of a bulk metal in the DFT code (1 atoms): 9 s on 8 vCPUs (AMD EPYC).", "r²SCAN+rVV10 relaxation of a clean slab (80 atoms): 90 s on one H100.", "PBEsol relaxation of a bulk metal in the DFT code (1 atoms): 7 s on 8 vCPUs (AMD EPYC).", "PBEsol relaxation of a clean slab, 2 runs (80 atoms): 15 to 28 s each on one H100.", "search for sites and paths on the learned potential PET-MAD-S v1.6.0 (81 atoms): 358 s on 8 vCPUs (Intel Xeon).", "PBEsol single points that steer the search in the DFT code, 6 runs (81 atoms): 17 to 20 s each on one H100.", "search for sites and paths on the learned potential PET-MAD-S v1.6.0, corrected to the DFT points so far, 2 runs (81 atoms): 482 to 495 s each on 8 vCPUs (AMD EPYC).", "PBEsol points that settle a minimum, and its search for lower states, in the DFT code, 3 runs (81 atoms): 33 to 63 s each on one H100.", "PBEsol points that settle a saddle, and its search for lower states, in the DFT code, 4 runs (81 atoms): 36 to 67 s each on one H100.", "PBEsol single point of a clean slab, with the search for lower states, in the DFT code (80 atoms): 31 s on one H100.", "PBEsol states of a free atom in the DFT code (1 atoms): 16 s on 8 vCPUs (AMD EPYC).", "PBEsol single points for the adatom's vibrations in the DFT code, 6 runs (81 atoms): 20 to 23 s each on one H100.", "r²SCAN+rVV10 single point of a clean slab, with the search for lower states, in the DFT code (80 atoms): 45 s on one H100.", "r²SCAN+rVV10 states of a free atom in the DFT code (1 atoms): 323 s on 8 vCPUs (AMD EPYC).", "r²SCAN+rVV10 points that settle a minimum, and its search for lower states, in the DFT code, 3 runs (81 atoms): 56 to 75 s each on one H100.", "r²SCAN+rVV10 points that settle a saddle, and its search for lower states, in the DFT code, 4 runs (81 atoms): 74 to 81 s each on one H100.", "RPBE relaxation of a bulk metal in the DFT code (1 atoms): 12 s on 8 vCPUs (AMD EPYC).", "RPBE relaxation of a clean slab, 2 runs (80 atoms): 16 to 27 s each on one H100.", "RPBE single point of a clean slab, with the search for lower states, in the DFT code (80 atoms): 23 s on one H100.", "RPBE states of a free atom in the DFT code (1 atoms): 24 s on 8 vCPUs (AMD EPYC).", "RPBE points that settle a minimum, and its search for lower states, in the DFT code, 3 runs (81 atoms): 42 to 49 s each on one H100.", "RPBE points that settle a saddle, and its search for lower states, in the DFT code, 4 runs (81 atoms): 47 to 55 s each on one H100."]}